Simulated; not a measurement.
{"formula": "NiS3O9", "space_group": "Cc", "property": "electronic permittivity and Born charges", "method": {"name": "HSE06 perturbation theory, with the ions held, on the structure from r²SCAN+U (U = 2.4 eV on Ni), in its magnetic order", "program": "dft", "known_error": "In our tests of HSE06 on 15 magnetic insulators, beside four in which it gave no value or didn't finish, the electronic permittivity was typically 6% from the measured one, and no crystal's mean error was much over 10%, except in two compounds of Eu, whose values were 20 and 51% too high."}, "notes": ["The indices and the reflectance, at normal incidence, hold well below the gap and above the vibrations, and the polarisability is by Clausius and Mossotti's relation. A single permittivity is a mean over directions, and the single index and the reflectance follow from the mean electronic permittivity. The principal indices are listed lowest first, and the birefringence is their spread.", "Tensors have x along a and y in the plane of a and b, and a Born tensor is that of the atom at its site's listed position, with a row for each direction of the field. An element's sites are numbered in the structure's order.", "The structure's stability wasn't tested in HSE06.", "The remaining notes are on the crystal's structure and ground state.", "In our tests on oxides of divalent Mn or Ni, the gap in r²SCAN with a U was mostly too narrow, by up to 1.8 eV.", "r²SCAN+U can choose the wrong magnetic order, or give one to a crystal that really has none."], "caution": "The crystal's structure or ground state is in some doubt; see the notes after the results.", "values": {"electronic_permittivity": 2.54, "refractive_index": 1.59, "principal_refractive_indices": [1.552, 1.582, 1.649], "birefringence": 0.097, "reflectance_below_the_gap": 0.053, "electronic_polarisability_Å3_per_formula_unit": 14.7, "electronic_permittivity_tensor": [[2.51, 0, 0.14], [0, 2.5, 0], [0.14, 0, 2.62]], "born_charges_e": [{"site": "Ni", "mean": 2.46, "tensor": [[2.53, 0.27, -0.08], [0.32, 2.19, 0.27], [0.35, -0.03, 2.65]]}, {"site": "S1", "mean": 3.78, "tensor": [[3.79, -0.14, -0.31], [0.77, 3.74, 0.14], [0.17, -0.69, 3.8]]}, {"site": "S2", "mean": 2.18, "tensor": [[2.1, -0.13, 0.91], [-0.43, 1.71, 0], [0.37, 0.18, 2.72]]}, {"site": "S3", "mean": 3.62, "tensor": [[3.72, -0.5, 0.49], [-0.47, 3.2, 0.25], [-0.17, 0.14, 3.95]]}, {"site": "O1", "mean": -1.3, "tensor": [[-0.95, 0.22, 0.08], [0.21, -1.77, -0.4], [0.04, -0.32, -1.17]]}, {"site": "O2", "mean": -1.43, "tensor": [[-2.17, -0.29, 0.79], [-0.58, -0.94, 0.21], [0.53, 0.2, -1.19]]}, {"site": "O3", "mean": -1.59, "tensor": [[-0.94, 0.27, 0.07], [0.43, -2.3, -0.66], [0.1, -1.02, -1.53]]}, {"site": "O4", "mean": -0.99, "tensor": [[-0.69, 0.2, -0.5], [-0.05, -0.57, 0.24], [0.08, 0.54, -1.72]]}, {"site": "O5", "mean": -1.64, "tensor": [[-1.44, -0.18, -1.0], [-0.2, -1.06, -0.43], [-0.93, -0.43, -2.41]]}, {"site": "O6", "mean": -1.11, "tensor": [[-1.07, -0.27, -0.05], [-0.31, -1.32, -0.06], [0.07, -0.01, -0.92]]}, {"site": "O7", "mean": -1.03, "tensor": [[-1.52, -0.45, -0.62], [-0.29, -0.45, -0.02], [-0.95, -0.28, -1.14]]}, {"site": "O8", "mean": -1.48, "tensor": [[-0.93, -0.18, 0.11], [-0.19, -1.42, 0.85], [0.21, 1.09, -2.08]]}, {"site": "O9", "mean": -1.47, "tensor": [[-2.42, 0.51, 0.12], [0.71, -1.03, -0.17], [0.13, -0.17, -0.96]]}]}, "structure": {"cell": {"a": 13.49, "b": 7.14, "c": 9.301, "beta": 126.18}, "sites": [["Ni", "4a", 0, 0.2507, 0], ["S", "4a", 0.1162, 0.435, 0.81], ["S", "4a", 0.2242, -0.034, 0.8054], ["S", "4a", 0.3537, 0.4674, 0.6361], ["O", "4a", 0.0817, 0.2849, 0.6876], ["O", "4a", 0.061, 0.4341, 0.9056], ["O", "4a", 0.1088, 0.3771, 0.2413], ["O", "4a", 0.1651, 0.0857, 0.1205], ["O", "4a", 0.2625, 0.4004, 0.9569], ["O", "4a", 0.2843, 0.3096, 0.6241], ["O", "4a", 0.3558, 0.0635, 0.4207], ["O", "4a", 0.3892, 0.4, 0.277], ["O", "4a", 0.4547, 0.4273, 0.6246]], "relaxed_in": "r²SCAN+U (U = 2.4 eV on Ni)", "starting_structure": "a calculated one from the Alexandria database"}, "ground_state": {"method": "r²SCAN+U", "program": "dft", "energy_above_hull_meV_per_atom": 43, "magnetic_order": "antiferromagnetic"}, "notes_on_the_results": {"notes": ["The remaining notes are on the crystal's structure and ground state.", "The crystal's relaxation moved far from the starting structure."]}, "run_times": {"this_property": ["HSE06 single point (26 atoms, 16 k-points, spin-polarised): 82 s on 16 vCPUs (AMD EPYC).", "HSE06 DFPT permittivity and Born charges with their ground state (26 atoms, 16 k-points, further k-points of its own for the field's response, spin-polarised): 8.1 min on 32 vCPUs (AMD EPYC).", "Together these used 4.7 vCPU-hours."]}}